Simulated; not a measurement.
{"material": "amorphous SiO₂/largely crystalline HfO₂ with an oxide layer of 50% Dy and 50% Ra", "family": "dipole layers between amorphous silica and largely crystalline hafnia", "design": {"dopant": "Dy", "codopant": "Ra", "share": 50}, "added_cations_1e14_per_cm2": {"Dy": 3.63, "Ra": 3.63}, "method": "Learned potentials made this structure. NEP89 quenched the two films, and PET-MAD relaxed them, and then, with every mass set to 25 u, melted the middle of the stack at 5000 K, held it at 3200 K for 4.5 ps, cooled it to 1400 K in 9 ps and then to 100 K, and relaxed it. r²SCAN in our DFT code at 500 eV (PAW, Γ point, dipole correction) then relaxed it for up to 12 steps, towards 0.12 eV/Å. Atoms tagged 0 stayed where the potentials put them, and those tagged 2 moved as one body. The undoped stacks' and crystalline oxides' values were calculated beforehand in our DFT code, with the same PAW files. A threshold shift is the vacuum step of a blank, which is the same stack with a layer of HfO₂, less this stack's. The learned potential is poor for open 4f shells, so it melted Y in place of Dy, and only the DFT relaxation tells the two apart. There Dy is trivalent, with its 4f electrons held in the core, so their levels are left out of the gap.", "check_against_measurements": "This method missed its check: for six elements, differences between mean shifts were 0.32 V off, where 0.25 was allowed and predicting no change gives 0.44. That supports a large change's direction, and not its size. The other quantities are unchecked. Measured with Dy alone, in other stacks: about −0.25 V from a 1 nm cap, of which an unknown share reached the interface (Van Elshocht et al., Journal of Vacuum Science and Technology B 27, 209, 2009). No measured shift was compared for Ra.", "limits": "There is no silicon channel, gate metal or fixed charge, and the layer was put at the interface by hand. The potentials have no explicit long-range electrostatics. PET-MAD's energies favour large dipoles more than r²SCAN's do, so it probably exaggerates differences between layers. The slab's free faces can set its gap. The melt's height is fixed by an assumed volume for each oxide, which the added thickness mostly repeats.", "note": "This is one small glass. Its step scatters from glass to glass by 0.6 to 1.2 V, depending on the layer, so only the mean of many is a prediction. A state's shares are as our DFT code divides it among the atoms, and another division would give other shares.", "caution": "Some of these results are doubtful; see the notes after them.", "zero_of_the_shifts": "The blank only adds HfO₂ to HfO₂, which should shift nothing, yet its vacuum step lies 0.26 ± 0.05 V from that of the stack with no layer, for an unknown cause. So the zero of these shifts is unsure by about that much, and those from the blank were mostly more negative than the measured ones.", "threshold_shift_of_all_cells_V": {"mean": -0.805, "standard_error": 0.084, "cells": 126, "mean_from_the_stack_with_no_layer": -0.534}, "r2SCAN": {"vacuum_step_hafnia_less_silica_eV": -0.937, "slab_gap_eV": 4.038, "highest_filled_state_shares": {"O": 0.95, "Si": 0.0, "Hf": 0.03, "Ra": 0.01, "Dy": 0.0}, "lowest_empty_state_shares": {"O": 0.42, "Si": 0.0, "Hf": 0.57, "Ra": 0.01, "Dy": 0.01}, "threshold_shift_V": -0.917, "largest_force_left_eV_per_angstrom": 0.095, "dopants": {"Dy": {"effective_coordination_number": 5.14, "oxygen_bond_angstrom": 2.256, "share_of_its_oxygens_on_Si": 0.32, "share_of_its_oxygens_on_Hf": 0.74}, "Ra": {"effective_coordination_number": 5.28, "oxygen_bond_angstrom": 2.8, "share_of_its_oxygens_on_Si": 0.31, "share_of_its_oxygens_on_Hf": 0.62}}, "Si_O_Si_bridges": 44, "oxygens_on_one_Si": 8, "O_O_bonds": 0}, "structure_from_the_learned_potentials": {"cell_angstrom": [10.5, 10.5, 30.0], "elements": "O O O O O O O O O O Si O O Si O Si O Si Si Si O O Si O Si Si O O O O O O O O O Si Si Si Si O O O O Si Si Si Si O O O O O O Si O Si Si Si O Si Si O O O Si O O O O O O O Hf O O Hf O O O Hf Hf O Hf O Hf Hf Hf Hf O Hf O O Hf O O O Hf Hf Hf O O O O O O O O O O O O Hf Hf O Hf Hf O O O Hf O O Hf O O O O O Hf O O O O O O Hf O O Hf O O O O Hf Ra Ra O O O Ra O O Dy O Dy O O Dy O O Ra Dy", "tags": "000000101001100110010111001110000001011111110011010100101011101010111111111211222211112211212122112222211112221211221211111121212122122122112222111111111111111111", "positions_angstrom": [[5.554, 1.892, 6.41], [6.562, 4.452, 5.902], [10.26, 9.547, 7.848], [0.335, 1.472, 8.967], [4.855, 10.169, 7.775], [3.696, 0.195, 5.434], [7.401, 5.607, 14.555], [0.95, 10.071, 5.521], [4.578, 3.387, 10.719], [6.982, 8.707, 7.876], [5.445, 3.518, 6.705], [9.406, 6.75, 13.118], [4.501, 0.83, 11.549], [2.313, 3.588, 6.338], [0.058, 5.784, 8.113], [3.513, 7.325, 9.944], [5.28, 4.85, 12.768], [0.138, 5.9, 6.499], [1.889, 1.726, 8.57], [7.346, 9.746, 12.958], [4.656, 7.613, 8.68], [1.934, 6.951, 9.58], [0.888, 5.465, 15.288], [8.16, 3.967, 9.801], [2.177, 0.62, 5.894], [10.296, 10.442, 9.176], [0.099, 4.864, 10.542], [2.165, 10.301, 12.939], [8.934, 0.16, 10.03], [8.821, 9.131, 5.817], [3.919, 3.954, 6.247], [5.776, 3.847, 8.295], [0.394, 7.495, 6.149], [2.238, 0.575, 7.503], [6.264, 9.827, 5.634], [4.857, 9.788, 11.291], [7.304, 8.705, 6.262], [3.602, 2.152, 11.142], [0.425, 6.221, 9.641], [0.908, 7.1, 15.208], [7.481, 9.681, 14.522], [6.19, 5.469, 10.316], [3.66, 8.683, 10.927], [4.959, 4.886, 11.222], [7.601, 5.665, 6.345], [6.919, 4.729, 9.099], [9.034, 0.984, 11.446], [0.292, 0.559, 15.277], [7.612, 5.646, 7.967], [3.858, 6.066, 10.902], [9.173, 5.46, 5.898], [7.662, 0.756, 12.303], [2.057, 3.175, 7.886], [10.387, 9.056, 6.305], [0.944, 9.852, 10.244], [5.102, 0.3, 6.291], [8.772, 5.425, 13.785], [5.566, 8.991, 8.641], [2.641, 2.596, 12.305], [1.008, 9.978, 11.862], [9.25, 4.029, 10.991], [7.103, 7.134, 5.808], [8.623, 4.467, 12.44], [1.957, 2.213, 5.472], [9.593, 7.79, 11.932], [1.336, 4.87, 5.988], [5.9, 9.599, 10.079], [1.374, 5.311, 16.864], [1.357, 2.676, 16.462], [9.888, 7.275, 10.408], [2.846, 1.614, 9.827], [9.542, 2.48, 11.256], [5.395, 6.079, 17.402], [3.684, 3.02, 18.146], [4.893, 1.956, 20.958], [1.338, 7.158, 23.033], [5.726, 7.69, 16.399], [6.676, 4.678, 18.116], [8.338, 5.793, 24.509], [10.088, 4.493, 24.138], [4.84, 1.909, 23.036], [4.84, 5.79, 24.505], [2.994, 3.931, 16.536], [8.3, 1.683, 20.87], [3.268, 2.816, 20.023], [10.058, 0.76, 20.18], [6.586, 9.742, 24.135], [6.591, 4.497, 24.136], [8.24, 4.364, 20.193], [6.46, 0.842, 20.332], [6.587, 8.269, 22.743], [2.036, 4.485, 20.077], [1.337, 1.907, 23.038], [10.032, 0.174, 18.25], [1.337, 8.598, 24.558], [8.336, 0.54, 24.513], [6.634, 8.441, 20.357], [7.93, 3.174, 18.432], [10.086, 9.744, 24.136], [3.089, 3.019, 22.752], [10.088, 3.019, 22.75], [8.335, 8.599, 24.555], [4.842, 3.35, 24.563], [8.626, 9.573, 20.441], [5.039, 7.038, 20.977], [3.563, 6.043, 18.222], [6.502, 1.914, 18.676], [4.835, 0.54, 24.508], [10.088, 8.269, 22.746], [3.088, 8.27, 22.746], [2.018, 4.531, 14.571], [8.338, 7.157, 23.031], [3.205, 6.163, 20.29], [0.892, 9.694, 20.592], [4.837, 7.158, 23.032], [3.089, 4.493, 24.138], [1.168, 2.086, 20.912], [1.339, 5.789, 24.506], [8.243, 7.096, 20.939], [6.531, 5.391, 20.36], [6.537, 6.975, 19.002], [2.98, 8.164, 19.472], [10.11, 8.094, 20.35], [8.298, 8.759, 12.038], [8.339, 3.35, 24.563], [10.331, 7.658, 18.476], [10.085, 5.741, 22.551], [3.714, 2.323, 15.325], [8.338, 1.907, 23.038], [3.052, 0.769, 19.4], [1.337, 3.347, 24.566], [3.08, 0.492, 22.552], [2.567, 9.071, 16.291], [3.088, 5.742, 22.552], [10.084, 0.491, 22.553], [3.02, 9.781, 20.621], [4.838, 8.598, 24.559], [6.585, 0.492, 22.552], [10.275, 1.636, 16.916], [5.083, 9.726, 20.867], [1.335, 0.539, 24.51], [6.59, 5.742, 22.548], [6.591, 3.02, 22.749], [3.086, 9.745, 24.136], [8.158, 8.722, 16.9], [6.204, 3.086, 14.406], [6.572, 9.804, 18.883], [10.277, 0.434, 12.336], [4.682, 4.567, 20.326], [4.365, 0.295, 17.125], [1.238, 6.905, 20.951], [4.656, 4.982, 15.891], [1.22, 9.21, 14.666], [0.492, 8.507, 12.429], [10.458, 4.1, 20.631], [8.526, 2.527, 16.618], [5.754, 9.353, 12.597], [1.834, 2.176, 14.198], [9.943, 4.865, 14.798], [9.948, 2.672, 18.941], [4.948, 7.06, 14.019], [1.833, 7.442, 17.544]]}, "structure_after_r2SCAN": {"cell_angstrom": [10.5, 10.5, 30.0], "elements": "O O O O O O O O O O Si O O Si O Si O Si Si Si O O Si O Si Si O O O O O O O O O Si Si Si Si O O O O Si Si Si Si O O O O O O Si O Si Si Si O Si Si O O O Si O O O O O O O Hf O O Hf O O O Hf Hf O Hf O Hf Hf Hf Hf O Hf O O Hf O O O Hf Hf Hf O O O O O O O O O O O O Hf Hf O Hf Hf O O O Hf O O Hf O O O O O Hf O O O O O O Hf O O Hf O O O O Hf Ra Ra O O O Ra O O Dy O Dy O O Dy O O Ra Dy", "tags": "000000101001100110010111001110000001011111110011010100101011101010111111111211222211112211212122112222211112221211221211111121212122122122112222111111111111111111", "positions_angstrom": [[5.554, 1.892, 6.41], [6.562, 4.452, 5.902], [10.26, 9.547, 7.848], [0.335, 1.472, 8.967], [4.855, 10.169, 7.775], [3.696, 0.195, 5.434], [7.554, 5.368, 14.62], [0.95, 10.071, 5.521], [4.496, 3.357, 10.691], [6.982, 8.707, 7.876], [5.445, 3.518, 6.705], [9.485, 6.653, 13.239], [4.532, 0.791, 11.555], [2.313, 3.588, 6.338], [0.058, 5.784, 8.113], [3.524, 7.288, 9.951], [5.319, 4.713, 12.741], [0.138, 5.9, 6.499], [1.889, 1.726, 8.57], [7.34, 9.504, 12.975], [4.656, 7.613, 8.68], [1.943, 6.865, 9.602], [1.061, 4.918, 15.204], [8.17, 3.926, 9.745], [2.177, 0.62, 5.894], [10.296, 10.442, 9.176], [0.157, 4.68, 10.468], [2.239, 10.058, 12.875], [8.942, 0.085, 10.056], [8.821, 9.131, 5.817], [3.919, 3.954, 6.247], [5.776, 3.847, 8.295], [0.394, 7.495, 6.149], [2.238, 0.575, 7.503], [6.264, 9.827, 5.634], [4.86, 9.739, 11.292], [7.304, 8.705, 6.262], [3.58, 2.074, 11.1], [0.454, 6.099, 9.656], [1.188, 6.542, 15.112], [7.417, 9.233, 14.519], [6.188, 5.425, 10.326], [3.656, 8.658, 10.899], [4.945, 4.826, 11.221], [7.601, 5.665, 6.345], [6.919, 4.729, 9.099], [9.046, 0.848, 11.508], [0.431, -0.219, 15.247], [7.612, 5.646, 7.967], [3.885, 6.048, 10.925], [9.173, 5.46, 5.898], [7.725, 0.54, 12.423], [2.057, 3.175, 7.886], [10.387, 9.056, 6.305], [0.947, 9.802, 10.211], [5.102, 0.3, 6.291], [8.887, 5.236, 13.78], [5.566, 8.991, 8.641], [2.491, 2.391, 12.178], [1.027, 9.833, 11.836], [9.262, 3.926, 10.938], [7.103, 7.134, 5.808], [8.65, 4.471, 12.342], [1.957, 2.213, 5.472], [9.595, 7.611, 11.963], [1.336, 4.87, 5.988], [5.91, 9.589, 10.076], [1.534, 4.711, 16.772], [1.482, 2.045, 16.34], [9.866, 7.062, 10.451], [2.925, 1.518, 9.739], [9.419, 2.373, 11.293], [5.613, 5.372, 17.326], [3.882, 2.24, 17.967], [5.125, 1.082, 20.878], [1.6, 6.237, 22.941], [5.882, 7.09, 16.534], [6.905, 3.904, 17.965], [8.599, 4.871, 24.416], [10.35, 3.572, 24.045], [5.102, 0.988, 22.944], [5.102, 4.868, 24.413], [3.165, 3.296, 16.433], [8.577, 0.798, 20.798], [3.561, 1.982, 19.85], [10.316, -0.141, 20.07], [6.848, 8.82, 24.043], [6.852, 3.575, 24.044], [8.471, 3.512, 20.095], [6.721, 0.014, 20.244], [6.848, 7.348, 22.651], [2.287, 3.596, 19.984], [1.599, 0.986, 22.945], [10.292, -0.628, 18.139], [1.598, 7.677, 24.466], [8.598, -0.381, 24.42], [6.925, 7.615, 20.264], [8.146, 2.413, 18.306], [10.348, 8.822, 24.044], [3.35, 2.098, 22.659], [10.35, 2.098, 22.657], [8.596, 7.678, 24.463], [5.103, 2.428, 24.47], [8.928, 8.672, 20.345], [5.29, 6.149, 20.886], [3.763, 5.22, 18.121], [6.733, 1.153, 18.635], [5.096, -0.381, 24.416], [10.35, 7.348, 22.654], [3.35, 7.349, 22.654], [2.114, 3.922, 14.497], [8.599, 6.236, 22.938], [3.434, 5.305, 20.178], [1.165, 8.82, 20.476], [5.099, 6.236, 22.939], [3.351, 3.572, 24.046], [1.401, 1.184, 20.811], [1.6, 4.867, 24.414], [8.504, 6.207, 20.854], [6.782, 4.557, 20.256], [6.802, 6.159, 18.933], [3.238, 7.32, 19.396], [10.394, 7.206, 20.241], [8.287, 8.56, 12.004], [8.6, 2.429, 24.47], [10.643, 6.899, 18.362], [10.347, 4.819, 22.458], [3.848, 1.802, 15.135], [8.6, 0.985, 22.945], [3.366, -0.073, 19.25], [1.599, 2.426, 24.473], [3.342, -0.43, 22.459], [2.943, 8.398, 16.098], [3.35, 4.821, 22.459], [10.345, -0.43, 22.46], [3.312, 8.967, 20.493], [5.099, 7.676, 24.467], [6.847, -0.43, 22.459], [10.488, 0.913, 16.849], [5.345, 8.85, 20.788], [1.596, -0.382, 24.418], [6.851, 4.82, 22.456], [6.852, 2.099, 22.656], [3.348, 8.823, 24.044], [8.457, 7.982, 16.768], [6.289, 2.812, 14.21], [6.873, 9.018, 18.836], [10.352, 0.346, 12.338], [4.94, 3.698, 20.174], [4.776, -0.332, 16.933], [1.498, 6.013, 20.857], [4.804, 4.399, 15.784], [1.524, 8.626, 14.56], [0.506, 8.354, 12.349], [10.705, 3.172, 20.547], [8.741, 1.778, 16.503], [5.735, 9.229, 12.576], [1.963, 1.645, 14.097], [10.056, 4.522, 14.675], [10.164, 1.866, 18.833], [5.194, 6.858, 14.105], [2.152, 6.804, 17.425]]}, "notes_on_the_results": {"known_limit": "Where our DFT code holds a lanthanide's 4f shell in the core, it uses pslibrary's PAW files with an added f projector. That projector was set by agreement with VASP, so a repeat in VASP isn't wholly independent. "}, "run_times": ["melt and quench of 2 cells with the learned potential PET-MAD, 64 runs (162 atoms): 3,016 to 5,166 s each on 4 vCPUs (AMD EPYC, Intel Xeon).", "r²SCAN relaxation in our DFT code, 126 runs (162 atoms): 286 to 3,027 s each on 16 vCPUs (AMD EPYC, Intel Xeon).", "HSE06 single point in our DFT code, 4 runs (162 atoms): 567 to 840 s each on 16 vCPUs (AMD EPYC)."]}